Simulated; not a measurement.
{"formula": "CuMg30VO32", "space_group": "Pmmm", "property": "effective masses", "method": {"name": "r²SCAN+U without spin–orbit coupling or phonons, as the bare bands' conductivity masses, averaged over each edge's carriers at 300 K", "program": "The DFT code and BoltzTraP2 26.3.1"}, "notes": ["A carrier's mass is the harmonic mean over directions.", "The distance to the next band is the least at one k-point, among the states within 0.1 eV of the edge.", "A density-of-states mass is that of one band with both spins which would hold as many carriers.", "The moments are held in their order, which a real crystal may have lost at 300 K. Another order, even of nearly the same energy, can halve or double a heavy mass.", "Values are capped at 50 mₑ. A heavier mass is only rough, and the interpolation's noise can make it far too light.", "The calculated cell is nearly 32 copies of a smaller one. That folds the bands, so the next band can be the same one, brought from another wavevector.", "These masses can depend strongly on the U, and with the same U two codes differed by a quarter in one of our tests. Real carriers in such a crystal may hop as small polarons, which are left out.", "The remaining notes are on the crystal's structure and ground state.", "r²SCAN binds monovalent Cu in oxides too weakly against divalent Cu and the metal, by about 0.1 eV for each Cu atom in our test against measurement. So it makes Cu₂O unstable against CuO and Cu, though the real one is stable.", "In our tests on oxides, the gap in r²SCAN with a U missed measured ones by 0.5 eV on average, and was about as often too wide as too narrow.", "r²SCAN+U can choose the wrong magnetic order, or give one to a crystal that really has none.", "With a U, an order of the d orbitals can distort a crystal far more than it really does."], "caution": "Some of these results are doubtful; see the notes after them.", "values": {"electron_mass_mₑ": 17, "electron_masses_by_direction_mₑ": {"along c": 6.0, "along a": "over 50", "along b": "over 50"}, "electron_density_of_states_mass_mₑ": 7.1, "effective_density_of_conduction_states_at_300_K_per_cm3": 4.8e+20, "distance_to_the_next_conduction_band_of_its_spin_eV": 1.79, "distance_to_the_conduction_bottom_of_the_other_spin_eV": 1.22, "hole_mass_mₑ": "over 50", "hole_masses_by_direction_mₑ": {"along b": "over 50", "along a": "over 50", "along c": "over 50"}, "hole_density_of_states_mass_mₑ": 12, "effective_density_of_valence_states_at_300_K_per_cm3": 1e+21, "distance_to_the_next_valence_band_of_its_spin_eV": 0.22, "distance_to_the_valence_top_of_the_other_spin_eV": 0.02}, "structure": {"cell": {"a": 8.412, "b": 8.428, "c": 8.436}, "sites": [["Cu", "1a", 0, 0, 0], ["Mg", "1b", 0.5, 0, 0], ["Mg", "1d", 0.5, 0, 0.5], ["Mg", "1e", 0, 0.5, 0], ["Mg", "1f", 0.5, 0.5, 0], ["Mg", "1g", 0, 0.5, 0.5], ["Mg", "1h", 0.5, 0.5, 0.5], ["Mg", "4u", 0, 0.2502, 0.2461], ["Mg", "4v", 0.5, 0.25, 0.249], ["Mg", "4w", 0.2501, 0, 0.2447], ["Mg", "4x", 0.2498, 0.5, 0.2488], ["Mg", "4y", 0.2481, 0.2484, 0], ["Mg", "4z", 0.2503, 0.2518, 0.5], ["V", "1c", 0, 0, 0.5], ["O", "2i", 0.261, 0, 0], ["O", "2j", 0.2444, 0, 0.5], ["O", "2k", 0.2515, 0.5, 0], ["O", "2l", 0.2502, 0.5, 0.5], ["O", "2m", 0, 0.2608, 0], ["O", "2n", 0, 0.2501, 0.5], ["O", "2o", 0.5, 0.2512, 0], ["O", "2p", 0.5, 0.2489, 0.5], ["O", "2q", 0, 0, 0.2676], ["O", "2r", 0, 0.5, 0.2524], ["O", "2s", 0.5, 0, 0.2536], ["O", "2t", 0.5, 0.5, 0.2512], ["O", "8A", 0.2494, 0.249, 0.2505]], "relaxed_in": "r²SCAN+U (U = 1 eV on V)", "starting_structure": "a calculated one from the Materials Project"}, "ground_state": {"method": "r²SCAN+U", "program": "dft", "energy_above_hull_meV_per_atom": 30, "magnetic_order": "ferromagnetic", "kind_of_order_is_decided_in_this_method": false}, "notes_on_the_results": {"notes": ["Electrons: 6.03 mₑ along c, 110 along a and 85000 along b, with a harmonic mean of 17.1. Their density-of-states mass, that of one band with both spins which would hold as many carriers as all their valleys do, is 7.13 mₑ. At the edge's own wavevector, the next band of its spin lies 2.00 eV higher. Among the states within 0.1 eV of the edge, that vertical distance falls to about 1.79 eV. The other spin's edge lies about 1.22 eV higher.", "Holes: 56 mₑ along b, 63 along a and 9300 along c, with a harmonic mean of 89. Their density-of-states mass, that of one band with both spins which would hold as many carriers as all their valleys do, is 12.0 mₑ. At the edge's own wavevector, the next band of its spin lies 0.24 eV lower. Among the states within 0.1 eV of the edge, that vertical distance falls to about 0.22 eV. The other spin's edge lies about 0.02 eV lower.", "The gap of these bands, 0.21 eV, is well under HSE06's, 2.13, but HSE06 can overstate the gaps of such compounds, so either may be the nearer.", "The real crystal may be a metal, without these band edges.", "The remaining notes are on the crystal's structure and ground state.", "The crystal's structure is within 0.1 Å of space group P4/mmm.", "The crystal's relaxation began in space group P4/mmm with 64 atoms in the primitive cell, and didn't keep that symmetry.", "The magnetic order is undecided, since the lowest states are too close to rank with confidence. The spins lie 8.4 Å or more apart and hardly couple, so they would be paramagnetic at all but the lowest temperatures."], "on_the_method": {"known_error": "We have no test on magnets or on bands as narrow as its electrons' and holes', whose masses depend strongly on the functional and the U, and whose real carriers often hop as small polarons."}}, "run_times": {"this_property": ["r²SCAN+U single point with band energies, 4 runs (64 atoms, 96 k-points, spin-polarised): from 73 s (bands at 26 k-points) to 17 min (bands at 320 k-points) on 16 vCPUs, summing to 25 min.", "BoltzTraP2, band interpolation and Boltzmann transport (64 atoms, 5 bands, 86 irreducible k-points): 3 s on 4 vCPUs (AMD EPYC).", "Together these used 6.6 vCPU-hours."]}}